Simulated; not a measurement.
{"step": "CHCHCHCHCHO* → CHCHCCHCHO* + H*", "face": "Cu(111)", "about": "Part of a network of reactions for the thermal atomic layer deposition of Cu on itself. The slab was cut from the crystal at rev-vdW-DF2's lattice (a = 3.608 Å), and is 6.2 Å thick, with its lowest 50% of atoms held. In rev-vdW-DF2's tests of this slab with Cl, CO and an adatom, a finer k-mesh than the energies' moved an energy of adsorption by up to 0.02 eV (1.4%), a wider cell (where the site was the same) by 0.03 eV (2.2%), and more held layers by 0.04 eV (3.0%), where the percentages are of those energies' mean size.", "method": "Plane-wave PAW DFT in our DFT code. rev-vdW-DF2 made the structures and vibrations, from starts that learned potentials proposed, and r²SCAN+rVV10, optB88-vdW and RPBE are single points on those structures. optB88-vdW is close kin to rev-vdW-DF2, so their agreement shows little, and RPBE has no dispersion, so it binds large fragments too weakly. A star marks what is adsorbed. Each fragment is alone in its cell on a clean face, where a film that grows is crowded and rough. Energies are electronic, with no zero-point energy unless they say so. The slab is Cu64, with its lowest 32 atoms held, in a cell of 0.90 nm² by 22.5 Å, with a dipole correction. Its k-mesh is 2×2 shifted for structures and 4×4 shifted for energies, which are extrapolated from a Gaussian smearing of 0.2 eV. Each energy had a search for lower electronic states. rev-vdW-DF2's also tested for a magnet, and the other methods have spin only where it found one. Wavenumbers are with the slab held still, so by the reduced mass the stretch of a bond to one of its atoms is too low, by up to about half where that atom is much the lighter. Reactants and products are each at their lowest found, and apart, from runs that aren't among those timed here. Atoms count as bonded within 1.22 times the sum of their covalent radii plus 0.1 Å, and hollows of different stacking aren't told apart.", "search": "The learned potential PET-MAD began 18 scans and 40 guesses with the bonds half made, and refined the lowest, which it also tried at 24 other places. Another learned potential climbed from 32 copies of the lowest tops. DFT tried 3 of the lowest paths, and a lower one may exist. Moves between sites and conformers are taken to be faster than the step. One calculator jumped between all these structures, which is the likely cause of any warning on its trajectory's energy.", "known_errors": ["Against 15 barriers of small molecules on Ru, Rh, Ir and NiAl, derived from measurements (three are those of functionals that match molecular beams, one of them RPBE), the mean absolute error was 0.41 eV (46% of the mean size) in rev-vdW-DF2, 0.50 (55%) in r²SCAN+rVV10, 0.35 (39%) in optB88-vdW and 0.16 (18%) in RPBE. On average rev-vdW-DF2 put the 7 from the gas 0.56 eV (77%) too low, the 5 splittings on the surface 0.29 eV (31%) too low and the 3 recombinations 0.28 eV (22%) too high. In rev-vdW-DF2, 29 differences between them of over 0.2 eV (0.87 on average) were 58% off, and 86% had the right sign. So rev-vdW-DF2 missed our pass mark (0.2 eV and 25%, with differences under 50% off and 85% right in sign). RPBE met it. Trends between faces are barely tested. No measured case had a halogen, a precursor or a large ligand, or was on Mo or a silicide.", "A random 162 steps were searched again on PET-MAD alone, about three times as hard and from another seed. In rev-vdW-DF2 its top was over 0.1 eV lower (about 14% of a typical barrier) in 24, and that much higher in 11. Only 10 of the lower ones were converged saddles that lead to the products, and those were at most 0.5 eV lower.", "As a test of the program alone, VASP made r²SCAN+rVV10 single points on the same structures for 1099 steps of smaller fragments without spin. Its barriers differed from our DFT code's by a mean 0.004 eV (0.6% of their mean size), and by at most 0.03."], "outcome": "The top is a saddle that was converged on DFT's forces, with a negative curvature along its mode. DFT relaxations from its two sides gave the structures before and after it. Those could stop at 0.05 eV/Å, so either may be a shelf and no true minimum.", "top_above_the_reactants_eV": {"rev-vdW-DF2": 1.12, "r²SCAN+rVV10": 1.19, "optB88-vdW": 1.15, "RPBE": 1.02, "range": "0.17 eV, 15% of their mean size (0.07 eV without RPBE)"}, "reaction_energy_eV": {"rev-vdW-DF2": 0.44, "r²SCAN+rVV10": 0.33, "optB88-vdW": 0.48, "RPBE": 0.47, "range": "0.15 eV, 35% of their mean size (0.15 eV without RPBE)", "signs": "agree"}, "rates": {"about": "By transition-state theory, at kT/h over the highest in free energy of the top and the two sides, with no tunnelling, diffusion or count of equivalent paths. Where two fragments meet, a constant is per site, and is to be multiplied by both coverages. The adsorbate's atoms vibrate harmonically on a rigid slab, with imaginary modes and those under 50 cm⁻¹ raised to that, which understates the entropy of what is loosely bound.", "°C": [200, 300, 400], "forward": {"rev-vdW-DF2_zero_point_change_to_the_top_eV": -0.16, "rev-vdW-DF2_prefactor_over_the_top_at_300_°C_per_s": "1.9e+13", "log10_rate_constant_per_s": {"rev-vdW-DF2": [2.9, 4.8, 6.1], "r²SCAN+rVV10": [2.2, 4.2, 5.6], "optB88-vdW": [2.7, 4.6, 5.9], "RPBE": [4.0, 5.7, 6.9], "range": [1.8, 1.5, 1.3], "range_without_RPBE": [0.7, 0.6, 0.5]}}, "backward": {"rev-vdW-DF2_zero_point_change_to_the_top_eV": -0.04, "rev-vdW-DF2_prefactor_over_the_top_at_300_°C_per_s": "3.0e+13", "log10_rate_constant_per_s": {"rev-vdW-DF2": [6.6, 7.8, 8.7], "r²SCAN+rVV10": [4.7, 6.3, 7.4], "optB88-vdW": [6.7, 8.0, 8.9], "RPBE": [8.0, 9.0, 9.7], "range": [3.3, 2.7, 2.3], "range_without_RPBE": [2.0, 1.7, 1.5]}}}, "in_rev-vdW-DF2": {"apart": {"CHCHCHCHCHO*": "C to 3 Cu; C to 1 Cu (×2); O to 1 Cu", "CHCHCCHCHO*": "C to 3 Cu; C to 1 Cu (×2); C to 2 Cu; O to 1 Cu", "H*": "H to 3 Cu"}, "along_the_path": {"before": {"eV_against_the_top_on_the_structures_mesh": -1.12, "parting_C5–H6_Å": 1.11, "bonded": "C to 3 Cu; C to 1 Cu (×2); O to 1 Cu"}, "top": {"eV_against_the_top_on_the_structures_mesh": 0.0, "parting_C5–H6_Å": 1.7, "bonded": "C to 3 Cu; C to 1 Cu (×2); H to 1 Cu; O to 1 Cu"}, "after": {"eV_against_the_top_on_the_structures_mesh": -0.58, "parting_C5–H6_Å": 2.92, "bonded": "C to 3 Cu; C to 1 Cu; C to 2 Cu; H to 3 Cu; O to 1 Cu"}}, "at_the_top": {"bonds_to_the_slab_Å": {"C1–Cu(s)": [1.98, 2.13, 2.18], "C3–Cu(s)": [2.32], "C5–Cu(s)": [1.99], "H6–Cu(s)": [1.59], "O11–Cu(s)": [1.98]}, "own_bonds_Å": {"C1–C3": 1.4, "C3–C5": 1.44, "C5–C7": 1.4, "C7–C9": 1.4, "C9–O11": 1.28}, "bader_charge_e": -1.03, "bader_charges_e": {"C1": -0.4, "C3": -0.06, "C5": -0.21, "C7": -0.03, "C9": 0.77, "O11": -1.13}, "work_function_eV": {"clean": 5.02, "with_it": 4.29}, "d_band_centre_of_the_bonded_atoms_when_clean_eV": -2.44, "largest_move_of_a_slab_atom_Å": 0.13, "wavenumbers_cm-1": "974i 40 86 105 161 237 258 294 300 352 430 466 486 565 709 749 779 893 928 1007 1086 1183 1225 1248 1320 1375 1441 1462 1484 2882 2925 2964 3020", "structure_Å": "C1 0.00 0.00 1.50; H2 -0.83 0.48 2.06; C3 0.54 -1.07 2.23; H4 0.03 -1.36 3.16; C5 1.75 -1.78 1.94; H6 2.81 -0.65 1.26; C7 2.31 -2.53 2.99; H8 1.82 -2.47 3.96; C9 3.47 -3.31 2.96; H10 3.83 -3.71 3.94; O11 4.19 -3.63 1.95; Cu(s) -0.21 -1.59 0.10; Cu(s) -1.44 0.65 0.00; Cu(s) 1.11 0.75 0.04; Cu(s) 2.41 -1.62 0.07; Cu(s) 3.71 -3.80 0.04"}}, "run_times": ["a search for a fragment's poses with the learned potential PET-MAD (75 atoms): 730 s on 16 vCPUs (Intel Xeon).", "a search for a step's saddles with the learned potential PET-MAD (75 atoms): 900 s on 16 vCPUs (AMD EPYC).", "rev-vdW-DF2 search for a saddle and its ends in our DFT code, with the learned potential PET-MAD choosing the steps (75 atoms): 1,763 s on 16 vCPUs (Intel Xeon).", "rev-vdW-DF2 relaxation of a slab in our DFT code (64 atoms): 33 s on 16 vCPUs (AMD EPYC).", "rev-vdW-DF2 single point on a slab in our DFT code, with a search for lower electronic states, 3 runs (64 to 75 atoms): 61 to 359 s each on 16 vCPUs (AMD EPYC, Intel Xeon).", "r²SCAN+rVV10 single point on a slab in our DFT code, with a search for lower electronic states, 2 runs (64 to 75 atoms): 156 to 205 s each on 16 vCPUs (AMD EPYC).", "optB88-vdW single point on a slab in our DFT code, with a search for lower electronic states, 2 runs (64 to 75 atoms): 51 to 96 s each on 16 vCPUs (AMD EPYC).", "RPBE single point on a slab in our DFT code, with a search for lower electronic states, 2 runs (64 to 75 atoms): 42 to 91 s each on 16 vCPUs (AMD EPYC).", "searches for saddles and their ends with a learned potential, and not DFT (75 atoms): 7 s on one shared H100.", "rev-vdW-DF2 force constants of an adsorbate by finite differences in our DFT code, 2 runs (75 atoms): 484 to 537 s each on 16 vCPUs (AMD EPYC, Intel Xeon)."]}